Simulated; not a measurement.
{"formula": "YIrF6", "space_group": "R-3", "property": "point defect", "of": {"defect": "interstitial F"}, "method": {"name": "r²SCAN supercell at one k-point, searched from several starting structures in PBEsol, corrected for its size, and set against HSE06's band edges", "program": "VASP 6.6.1, with our DFT code for the band edges and the permittivity, and pydefect 0.10.1 for the correction"}, "notes": ["Charges from +1 to −1 were calculated, in a supercell of 48 atoms whose images lie 9.5 Å apart. There, at one mean-value k-point, away from Γ, VASP relaxed eight defect structures with PBEsol, and then, with r²SCAN, the best at each charge that the defect held. A relaxation stops, often at its first step in the second functional, once it is predicted to gain under 4 meV more in the first or 8 meV in the second, and that gain is counted. One that runs out of steps may have up to 50 meV left. The size correction (after Kumagai and Oba) uses a static permittivity of 5.2 to 5.7 by axis.", "The band edges are HSE06's, by our DFT code, 4.5 eV apart. Aligned by the mean electrostatic potential, HSE06's valence-band top lies 1.02 eV below r²SCAN's, and its conduction-band bottom 0.69 eV above r²SCAN's, whose gap is 2.79 eV with the supercell's settings. These values leave out spin–orbit coupling, which narrows the ground state's gap by 0.36 eV. Unless it is said below, a deep level stays put while those edges move, so its depth changes by that edge's shift.", "Only its likeliest places were calculated, so a lower one may have been missed. Only the nearest neighbours are listed, so longer bonds may be left out.", "The remaining notes are on the crystal's structure and ground state.", "In our tests on compounds of Rh, Ir, Pd, Pt or Au with oxygen or a halogen, the gap in r²SCAN was typically 30 to 50% narrower than HSE06's, which may itself be too wide.", "With spin–orbit coupling a gap in r²SCAN is usually too narrow, so it needn't be nearer the real one than the gap without."], "caution": "Some of these results are doubtful; see the notes after them.", "structure": {"cell": {"a": 5.279, "c": 14.838}, "sites": [["Y", "3a", 0, 0, 0], ["Ir", "3b", 0, 0, 0.5], ["F", "18f", 0.0193, 0.3719, 0.2474]], "relaxed_in": "r²SCAN", "starting_structure": "a calculated one from the Alexandria database"}, "values": {"stable_charges": null, "transition_levels": null, "formation_energy_with_fermi_level_at_valence_band_top_eV": null, "formation_energy_with_fermi_level_in_mid_gap_eV": null}, "ground_state": {"method": "r²SCAN", "program": "our DFT code", "energy_above_hull_meV_per_atom": 73, "magnetic_order": "none"}, "notes_on_the_results": {"notes": ["The defect's levels aren't settled, since at a charge of +1 and −1 the whole cell rearranged. Started from the same rearrangement, the perfect supercell gains nothing that matters in PBEsol, so the rearrangement is the defect's own, and reaches too far for this cell.", "The study goes on without counting those runs of the defect, so none of the numbers below is settled. That leaves no calculated state at a charge of +1, though one there may be stable. It may lie far lower, so any formation energy below may be far too high, and any charge beyond those that were calculated is a guess. As the Fermi level rises through the gap, the defect's charge goes from 0 to −1. (0/−1) lies 1.91 eV above the valence-band top and 2.59 eV below the conduction-band bottom: its hole traps itself on a single Ir (one with 6 F neighbours). That comes from the closed shell's own orbital, counted from the band edge, which avoids the self-interaction that spreads such a carrier. This level moves with that edge, so HSE06's shift is no part of its depth.", "At a charge of −1, it has 1 Y at 2.03 Å. At a charge of 0 the defect has the trapped hole. 79% of its orbital is on one Ir, with 6% on one F nearby. The Ir's 6 bonds to F, of 2.01 Å, shorten by between 0.02 and 0.09 Å.", "Formation energy, not settled: 0.19 eV with the Fermi level in mid-gap (0.52 eV at the valence-band top and −2.06 eV at the conduction-band bottom), under the conditions of growth that favour the defect most, with a chemical potential, counted from the element at 0 K, of −2.06 eV for F, in equilibrium with elemental Ir, solid YF₃ from the Materials Project and solid YIrF₇ (structure by analogy). Where the energy is below zero, the defect would form until it had moved the Fermi level. These energies put the crystal 73 meV per atom above its competing phases of other formulas, so it is taken as level with them, which narrows the chemical potentials' range or fixes them.", "At a charge of 0 the defect can capture an electron from the conduction-band bottom, which frees 2.59 eV. Its luminescence isn't settled, since its levels aren't, so these numbers are only for information. The atoms then move, by 3.4 amu^½ Å in mass-weighted distance, and give 1.13 eV to phonons, so the emission peaks at 1.46 eV. Of that relaxation, 0.43 eV is the correction for the cell's size, mostly for the ions' polarisation beyond it. The motion and its forces are only those within the cell. By the forces that set off that motion, the phonons' mean energy is 70 meV, and so the Huang–Rhys factor is 16. That makes the band 0.66 eV wide at half its height in the cold, and 0.71 eV at 300 K. The two states' parabolas cross 0.47 eV up, which is the classical barrier to capture without light. Any error in HSE06's gap passes into these energies.", "At a charge of +1 and −1 at least one starting structure didn't settle, or rearranged the whole cell, and is left out.", "These further numbers aren't settled. Another state at a charge of −1 isn't counted, since the whole cell rearranged. If it is counted, then by r²SCAN's own states, at −1, without the trapped one, the charge is −1 throughout the gap. The formation energy in mid-gap is then −0.54 eV, under the conditions of growth that favour the defect most."], "on_the_method": {"known_error": "This sort of defect wasn't checked systematically, but donors' levels deeper than 0.1 eV were 0.4 eV from measured ones on average, and anion vacancies' 0.6 eV; formation energies were 0.5 eV off for Schottky and Frenkel pairs, nearly all in halides, and a like calculation of neutral oxygen vacancies was 0.8 eV off."}}, "run_times": {"this_property": ["Our DFT code, r²SCAN single point (8 atoms, 98 k-points): 5 s on 4 vCPUs (AMD EPYC).", "Our DFT code, HSE06 single point with band energies (8 atoms, 98 k-points, bands at 3 k-points): 31 s on 16 vCPUs (AMD EPYC).", "Our DFT code, r²SCAN single point with band energies (8 atoms, 196 k-points, bands at 4 k-points): 7 s on 4 vCPUs (AMD EPYC).", "Our DFT code, r²SCAN DFPT Γ-point phonons, permittivity and Born charges with their ground state (8 atoms, 5×5×5 k-mesh, further k-points of its own for the field's response): 17 s on 16 vCPUs (AMD EPYC).", "pydefect, finite-size charge corrections, 14 runs: 2 to 3 s each on 4 vCPUs, summing to 32 s.", "Its runs, timed or not, include those on the perfect crystal, and any on an element, but not those behind its hull of competing phases."]}}